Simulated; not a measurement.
{"formula": "RbAgZnCl4", "space_group": "P2_1/m", "property": "Bader charges", "method": {"name": "r²SCAN+rVV10, with Bader's analysis of the density", "program": "our DFT code", "known_error": "In our tests on over 100 crystals, our DFT code's and VASP's mean charges of an element differed by 0.01 e in the median, and by about 0.3 e at most, in perchlorates, where our DFT code's match a calculation with all the electrons."}, "notes": ["Sites are numbered by element in the order of the structure's list, and are given only where an element's atoms differ by 0.05 e or more.", "A Bader charge is not an oxidation state: in a salt it's usually smaller, and in an alloy it also counts how the atoms share the space.", "Our own script averages the atoms' charges, and gives any maximum of the density on a bond between two like atoms of a non-metal or metalloid to those atoms.", "The remaining notes are on the crystal's structure and ground state.", "r²SCAN+rVV10 puts Cu's and Ag's filled d levels too high, so such a compound's gap is typically 1 to 2 eV too narrow, and can close."], "structure": {"cell": {"a": 6.188, "b": 6.965, "c": 8.809, "beta": 107.67}, "sites": [["Rb", "2e", 0.2458, 0.25, 0.4331], ["Ag", "2e", 0.3156, 0.25, 0.9684], ["Zn", "2e", 0.7094, 0.25, 0.8194], ["Cl", "2e", 0.8509, 0.25, 0.6131], ["Cl", "2e", 0.9618, 0.25, 0.0615], ["Cl", "4f", 0.4582, -0.0006, 0.7819]], "relaxed_in": "r²SCAN+rVV10", "starting_structure": "a calculated one from the Alexandria database"}, "values": {"mean_charges_e": {"Rb": 0.88, "Ag": 0.61, "Zn": 1.15, "Cl": -0.66}, "charges_of_unlike_sites_e": {"Cl1": -0.71, "Cl2": -0.63, "Cl3": -0.65}, "mean_basin_volumes_Å3": {"Rb": 28.0, "Ag": 20.3, "Zn": 11.7, "Cl": 30.2}}, "ground_state": {"method": "r²SCAN+rVV10", "program": "our DFT code", "energy_above_hull_meV_per_atom": 17, "magnetic_order": "none"}, "run_times": {"this_property": ["Our DFT code, r²SCAN+rVV10 single point with Bader charges (14 atoms, 120 k-points): 20 s on 16 vCPUs (Intel Xeon)."]}}